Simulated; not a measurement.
{"formula": "RaGa2I8", "space_group": "C2/m", "property": "relaxed structure and formation energy", "method": {"name": "r²SCAN+rVV10", "program": "our DFT code", "known_error": "On crystals of molecules or chains in our tests, it missed measured formation enthalpies by 0.07 eV per atom and volumes by 3% on average."}, "notes": ["The values with spin–orbit coupling rest on a further run, with no atom moved. All the others leave it out. In our tests on six compounds, our DFT code and VASP differed by 0.01 eV per atom on average in the coupling's effect on the formation energy.", "The hull is built from a list of measured and predicted phases of these elements, in the same method. Most of those were relaxed by a learned potential and then loosely by DFT, which in a few left the potential's cell as it was.", "A label such as I1 counts that element's sites, in the structure's order.", "The formation energy is relative to bcc Ra, α-Ga and solid I₂.", "Nearly all the compounds of Ra from which the hull is built are copies of like elements' compounds, so a missing competing phase is likelier than usual.", "Radium has no stable isotope, so this crystal is radioactive.", "The gap of a halide in r²SCAN+rVV10 is typically 25 to 35% too narrow, by our tests.", "With spin–orbit coupling a gap in r²SCAN+rVV10 is usually too narrow, so it needn't be nearer the real one than the gap without."], "caution": "Some of these results are doubtful; see the notes after them.", "values": {"formation_energy_eV_per_atom": -0.935, "energy_above_hull_meV_per_atom": 22, "cohesive_energy_eV_per_atom": 2.7, "band_gap_eV": 2.33, "gap_is_direct": false, "least_direct_gap_eV": 2.4, "density_g_per_cm3": 4.73, "volume_Å3_per_atom": 44.03, "magnetic_order": "none", "formation_energy_with_spin_orbit_eV_per_atom": -0.921, "band_gap_with_spin_orbit_eV": 2.08, "least_direct_gap_with_spin_orbit_eV": 2.15, "dimensions_of_bonding": 1, "is_polar": false, "nearest_neighbours_Å": {"Ga–I": 2.56, "Ra–I": 3.55}, "neighbours": {"Ra": "10 I (2 at 3.55, 4 at 3.66 and 4 at 4.45 Å)", "Ga": "4 I (3 at 2.56 and 1 at 2.57 Å) [GaI₄ tetrahedron, angles 102 to 113°]", "I1": "1 Ga at 2.57 Å and 1 Ra at 3.55 Å", "I2": "1 Ga at 2.56 Å and 2 Ra at 4.45 Å", "I3": "1 Ga at 2.56 Å and 1 Ra at 3.66 Å"}, "lowest_mixture_of_other_formulas": [{"formula": "GaI3", "space_group": "P2_1/c", "share_of_atoms": 0.727, "formation_energy_eV_per_atom": -0.543, "structure_is_from": "the Materials Project"}, {"formula": "RaI2", "space_group": "Pnma", "share_of_atoms": 0.273, "formation_energy_eV_per_atom": -2.064, "structure_is_by_analogy": true}], "energy_above_that_mixture_meV_per_atom": 22}, "structure": {"cell": {"a": 14.551, "b": 8.069, "c": 8.725, "beta": 109}, "sites": [["Ra", "2a", 0, 0, 0], ["Ga", "4i", 0.1989, 0, 0.688], ["I", "4i", 0.1832, 0, 0.3857], ["I", "4i", 0.3836, 0, 0.8244], ["I", "8j", 0.1171, 0.2511, 0.767]], "relaxed_in": "r²SCAN+rVV10", "before_relaxation": {"source": "a guess, made by putting other elements into another crystal's structure, with its cell estimated from like compounds, by learned potentials and a fit to DFT's volumes", "space_group": "C2/m", "cell": {"a": 14.745, "b": 11.429, "c": 7.301, "beta": 102.07}, "sites": [["Ra", "2a", 0, 0, 0], ["Ga", "4i", 0.2124, 0, 0.6814], ["I", "4i", 0.2166, 0, 0.3275], ["I", "4i", 0.3758, 0, 0.8727], ["I", "8j", 0.1237, 0.1852, 0.7515]]}}, "notes_on_the_results": {"notes": ["DFT reaches this structure both by itself and after a learned potential has taken the relaxation's first steps. No distortion of lower symmetry was looked for, except any that an order of spins or orbitals brings, so the crystal may be unstable against one.", "The crystal's relaxation moved far from the starting structure.", "Through its 10 I, Ra shares edges with 2 Ra and 2 Ga, and corners with 6 Ga. Through its 4 I, Ga shares an edge with 1 Ra, and corners with 3 Ra.", "The strongest bonds, judged by their lengths, form chains, and the shortest contact between those is I–I at 3.76 Å.", "No moments survive from a start with parallel spins.", "The band gap is indirect, from Γ to the zone-boundary point k = (0, 0, 0.5). The least direct gap lies at Γ. Here k is in the reciprocal axes of the conventional cell."]}, "run_times": {"relaxation_and_ground_state": ["The learned potential PET-MAD, first guess at the structure, which DFT may not use (11 atoms): 25 s on 4 vCPUs (Intel Xeon).", "Our DFT code, r²SCAN+rVV10 single point, 3 runs (11 atoms): from 44 s (16 k-points) to 93 s (18 k-points, spin-polarised) on 4 vCPUs (Intel Xeon), summing to 3.6 min.", "Our DFT code, r²SCAN+rVV10 relaxation, 4 runs (11 atoms): from 20 s (96 k-points, 2 steps) to 2.0 min (12 k-points, 17 steps) on 16 vCPUs, summing to 4.3 min.", "Our DFT code, r²SCAN+rVV10 single point with band energies (11 atoms, 3×3×3 k-mesh, bands at 59 k-points): 26 s on 16 vCPUs (Intel Xeon).", "Our DFT code, r²SCAN+rVV10 single point with band energies (11 atoms, 3×3×3 k-mesh, bands at 18 k-points): 63 s on 4 vCPUs (Intel Xeon).", "Our DFT code, r²SCAN+rVV10+SOC single point with band energies, 2 runs (11 atoms, 16 k-points): 91 s (bands at 12 k-points) and 8.9 min (with a search for the band edges over many further k-points) on 16 vCPUs (Intel Xeon).", "Together these used 4.4 vCPU-hours."]}}